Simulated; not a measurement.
{"formula": "V6Ge2B", "space_group": "P-62m", "property": "magnetic ground state among collinear orders", "method": {"name": "r²SCAN", "program": "dft", "known_error": "On metals of V to Ni other than oxides and halides in our tests, it told rightly whether a magnet has a net moment or is an antiferromagnet in 82 of 96, made strong magnets' net moments 14% too large on average, and gave moments to 13 of 22 that have no magnetic order. Its competing phases and elements may have used any of our builds. Put on one zero, their energies agreed within 0.13 meV per atom in nine of ten, but about one magnetic run in fifty ended in another state."}, "notes": ["The moments are spins alone, and a site's is that within a sphere whose radius is about 0.4 of its atom's shortest bond.", "A label such as V1 counts that element's sites, in the structure's order.", "Plain r²SCAN's moments in the antiferromagnetic metals that we tested were about right where the measured ones are large, but 1 to 2 μB too high where those are about 2 μB or less. Plain r²SCAN also gives moments, small or large, to many metals that have no magnetic order."], "caution": "Some of these results are doubtful; see the notes after them.", "structure": {"cell": {"a": 6.589, "c": 3.051}, "sites": [["V", "3f", 0.2395, 0, 0], ["V", "3g", 0.6408, 0, 0.5], ["Ge", "2c", "1/3", "2/3", 0], ["B", "1b", 0, 0, 0.5]], "relaxed_in": "r²SCAN", "starting_structure": "a calculated one from the Open Quantum Materials Database"}, "values": {"magnetic_order": "antiferromagnetic", "kind_of_order_is_decided_in_this_method": false, "net_moment_μB_per_formula_unit": 0.0, "site_moments_μB": {"V1": [0.31, -0.31, 0.26, -0.26], "V2": [0.32, -0.32, 0.24, -0.24]}, "list_of_orders": [{"order": "the ground state's order (spins opposed in all of the V1–V2 pairs at 2.59 Å)", "energy_meV_per_magnetic_atom": -0.9}, {"order": "no moments", "energy_meV_per_magnetic_atom": 0}]}, "ground_state": {"method": "r²SCAN", "program": "dft", "energy_above_hull_meV_per_atom": 49}, "notes_on_the_results": {"notes": ["By their coarse meshes of k-points, the list's energies can be several meV off.", "The magnetic order is undecided, since the lowest states are too close to rank with confidence. The values are for one of them. Spins are opposed in all of the V1–V2 pairs at 2.59 Å and in none of the V1–V1 pairs at 2.73 Å. DFT often gives a metal weak moments that the real one lacks, so this one's may not be real.", "This is the lowest state found from 13 collinear starts. The list's distances and energies, per V, are from rougher runs with fewer k-points, on the structure relaxed from parallel spins. With the full k-points, and relaxed only where that promised a gain, this state lies 0.7 meV per V below the state without moments. Relaxing this order promised next to no gain, so its structure is the one to which the parallel start relaxed."]}}